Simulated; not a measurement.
{"formula": "Au6In5", "space_group": "Cmmm", "property": "relaxed structure and formation energy", "method": {"name": "r²SCAN", "program": "dft", "known_error": "On alloys and other crystals with few anions or none in our tests, it missed measured formation enthalpies by 0.05 eV per atom and volumes by 1.5% on average. Its competing phases and elements may have used any of our builds. Put on one zero, their energies agreed within 0.13 meV per atom in nine of ten, but about one magnetic run in fifty ended in another state."}, "notes": ["A learned potential took the relaxation's first steps, and DFT finished it. No distortion of lower symmetry was looked for, except any that an order of spins or orbitals brings, so the crystal may be unstable against one.", "The values with spin–orbit coupling rest on a further run, with no atom moved. All the others leave it out.", "The hull is built from a list of measured and predicted phases of these elements, in the same method. Most of those were relaxed by a learned potential and then loosely by DFT, which in a few left the potential's cell as it was.", "In our tests the cohesive energies of 22 transition metals missed by 0.4 eV per atom on average, and a compound carries its elements' errors in proportion.", "The states at the Fermi level are averaged over about 0.1 eV.", "A label such as Au1 counts that element's sites, in the structure's order.", "The formation energy is relative to fcc Au and tetragonal In.", "Our list of phases has no other structure of this formula, so none was compared."], "structure": {"cell": {"a": 4.246, "b": 29.947, "c": 3.678}, "sites": [["Au", "4i", 0, 0.0445, 0], ["Au", "4i", 0, 0.3938, 0], ["Au", "4j", 0, 0.2165, 0.5], ["In", "2c", 0.5, 0, 0.5], ["In", "4i", 0, 0.3012, 0], ["In", "4j", 0, 0.1222, 0.5]], "relaxed_in": "r²SCAN", "before_relaxation": {"source": "a calculated one from the Alexandria database", "space_group": "Cmmm", "cell": {"a": 4.345, "b": 30.407, "c": 3.645}, "sites": [["Au", "4i", 0, 0.0445, 0], ["Au", "4i", 0, 0.395, 0], ["Au", "4j", 0, 0.2171, 0.5], ["In", "2c", 0.5, 0, 0.5], ["In", "4i", 0, 0.3021, 0], ["In", "4j", 0, 0.1227, 0.5]]}}, "values": {"formation_energy_eV_per_atom": -0.21, "energy_above_hull_meV_per_atom": 45, "cohesive_energy_eV_per_atom": 3.17, "band_gap_eV": 0.0, "states_at_fermi_level_per_eV_per_atom": 0.34, "unenhanced_sommerfeld_coefficient_mJ_per_K2_per_mol_of_atoms": 0.81, "density_g_per_cm3": 12.47, "volume_Å3_per_atom": 21.26, "magnetic_order": "none", "formation_energy_with_spin_orbit_eV_per_atom": -0.211, "band_gap_with_spin_orbit_eV": 0.0, "states_at_fermi_level_with_spin_orbit_per_eV_per_atom": 0.35, "dimensions_of_bonding": 3, "is_polar": false, "nearest_neighbours_Å": {"Au–Au": 2.66, "Au–In": 2.77}, "neighbours": {"Au1": "3 Au (1 at 2.66 and 2 at 2.81 Å) and 6 In (2 at 2.97 and 4 at 3.11 Å)", "Au2": "7 In (1 at 2.77, 4 at 2.85 and 2 at 3.67 Å) and 2 Au at 2.81 Å", "Au3": "7 In (1 at 2.82, 4 at 2.86 and 2 at 3.13 Å) and 2 Au at 2.92 Å", "In1": "12 Au (8 at 3.11 and 4 at 3.67 Å) and 2 In at 3.68 Å", "In2": "7 Au (1 at 2.77, 4 at 2.86 and 2 at 3.13 Å)", "In3": "7 Au (1 at 2.82, 4 at 2.85 and 2 at 2.97 Å)"}, "shortest_distances_of_other_pairs_Å": {"In–In": 3.63}, "lowest_mixture_of_other_formulas": [{"formula": "AuIn", "space_group": "Cmcm", "share_of_atoms": 0.831, "formation_energy_eV_per_atom": -0.28, "structure_is_from": "our own calculations"}, {"formula": "Au10In3", "space_group": "P6_3/m", "share_of_atoms": 0.169, "formation_energy_eV_per_atom": -0.131, "structure_is_from": "the Materials Project"}], "energy_above_that_mixture_meV_per_atom": 45}, "notes_on_the_results": {"notes": ["The relaxed crystal is itself among the listed phases, one from Alexandria.", "No lower state came from starting with parallel spins."]}, "run_times": {"relaxation_and_ground_state": ["The learned potential PET-MAD, first guess at the structure, which DFT may not use (11 atoms): 14 s on 4 vCPUs (AMD EPYC).", "r²SCAN single point, 5 runs (11 atoms): from 15 s (140 k-points, light settings) to 30 s (384 k-points) on 4 vCPUs (AMD EPYC), summing to 1.8 min.", "r²SCAN relaxation (11 atoms, 168 k-points, 5 steps): 14 s on 16 vCPUs (AMD EPYC).", "r²SCAN single point with band energies (11 atoms, 192 k-points, bands at 190 k-points): 18 s on 16 vCPUs (AMD EPYC).", "r²SCAN single point with density of states (11 atoms, 100 k-points, 800-point k-mesh for the density of states): 17 s on 16 vCPUs (AMD EPYC).", "r²SCAN+SOC single point with density of states (11 atoms, 100 k-points, 800-point k-mesh for the density of states): 47 s on 16 vCPUs (AMD EPYC).", "Together these used 34 vCPU-minutes."]}}